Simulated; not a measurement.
{"formula": "SrCaCo", "space_group": "C2/m", "property": "magnetic moments under pressure", "method": {"name": "r²SCAN+rVV10, from cells of slightly less and more volume with the shape and atoms relaxed, at 0 K", "program": "dft", "known_error": "In our tests of r²SCAN on three strongly magnetic metals, the net moment's fall with pressure was within 12% of the measured one in two of them, but three times too small in YFe₂, and in 29 crystals whose d ln m/d ln V was 1 or more, another meta-GGA found no magnetic order in half, and typically differed by a factor of two in the rest."}, "notes": ["Its molecules, chains or layers are only weakly bound to one another, so the modulus, and any slope per GPa, is rough.", "The remaining notes are on the crystal's structure and ground state.", "r²SCAN puts the magnetic metals Cr, Fe and Co too low in energy beside many of their compounds, so one that has been made can seem unstable, most of all where that element is among its competing phases.", "r²SCAN+rVV10 can give a metal moments that are too large, or that the real one lacks, and can choose the wrong order."], "values": {"log_moment_slope_with_log_volume": 0.37, "hydrostatic_bulk_modulus_GPa": 17.1}, "structure": {"cell": {"a": 15.715, "b": 4.051, "c": 6.497, "beta": 100.02}, "sites": [["Sr", "4i", 0.0852, 0, 0.2863], ["Ca", "4i", 0.3302, 0, 0.1884], ["Co", "4i", 0.2578, 0, 0.5765]], "relaxed_in": "r²SCAN+rVV10", "starting_structure": "a calculated one from the Alexandria database"}, "ground_state": {"method": "r²SCAN+rVV10", "program": "dft", "energy_above_hull_meV_per_atom": 164, "magnetic_order": "antiferromagnetic"}, "notes_on_the_results": {"notes": ["With 2% less and more volume (steps of 0.02 in ln V), and the shape and atoms relaxed, in the same magnetic order, the pressure changes by +0.35 and −0.34 GPa, which is a bulk modulus of 17.1 GPa. Each 1% of volume changes a by 0.21%, b by 0.15% and c by 0.62%, and the angles too.", "The integral of the spin density's size, which is 0.95 μB per atom, changes by −0.80% when squeezed and by +0.69% when stretched, so d ln m/d ln V is 0.37."]}, "run_times": {"this_property": ["r²SCAN+rVV10 relaxation in a fixed cell, 9 runs (12 atoms, 225 k-points, spin-polarised): from 57 s to 2.0 min (both of those: 4 steps) on 16 vCPUs, summing to 13 min."]}}